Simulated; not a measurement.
{"material": "amorphous W₅₂Ta₂₆Si₁₅P₇", "nominal_atomic_percent": {"P": 7.0, "Si": 15.0, "Ta": 26.0, "W": 52.0}, "how_its_cells_were_made": "The learned potential PET-MAD-S 1.6 cooled 6 melts of about 100 atoms (starting temperature 3300 to 3700 K) at 36 to 41 K/ps, with its pressure corrected to DFT's, to 45% of their starting temperature, and then to 300 K in a few ps. VASP, in r²SCAN at one k-point, without spin, then relaxed each glass's atoms and volume at 0 K. So fast a quench leaves more disorder than a real glass has, and the composition may really crystallise or unmix.", "cell": "Number 3 of 6. One cell's values scatter about the glass's.", "atoms_in_the_cell": {"P": 7, "Si": 15, "Ta": 25, "W": 51}, "structure": {"method": "A learned potential's quench, relaxed in r²SCAN by VASP.", "cubic_cell_side_angstrom": 11.635, "positions_angstrom": {"P": [[7.48, 8.93, 9.6], [10.72, 7.21, 4.55], [7.66, 0.52, 5.65], [1.15, 9.67, 5.98], [6.11, 7.05, 0.9], [3.79, 6.92, 3.6], [9.86, 6.17, 9.19]], "Si": [[2.55, 8.56, 1.66], [2.13, 1.84, 2.37], [7.29, 7.35, 5.52], [4.36, 3.72, 6.77], [9.37, 4.16, 6.68], [9.98, 11.04, 7.79], [10.38, 1.22, 9.41], [4.12, 10.04, 11.46], [5.43, 4.51, 1.74], [6.97, 3.67, 3.53], [2.41, 5.19, 5.26], [1.28, 4.07, 10.34], [6.89, 10.11, 3.84], [9.66, 0.89, 2.77], [1.26, 0.06, 0.08]], "Ta": [[4.43, 6.53, 6.1], [5.45, 11.39, 1.71], [10.15, 0.18, 5.26], [1.94, 4.19, 7.69], [7.88, 9.9, 6.8], [9.27, 9.5, 0.05], [1.23, 6.73, 3.23], [3.2, 3.74, 0.56], [10.8, 3.68, 8.89], [8.98, 2.99, 1.75], [6.81, 4.69, 6.19], [3.0, 9.0, 4.48], [8.36, 2.59, 10.58], [8.8, 5.62, 4.16], [5.74, 0.48, 10.39], [1.2, 7.15, 6.28], [2.67, 2.61, 5.04], [11.57, 4.65, 5.36], [8.53, 1.85, 7.56], [2.97, 11.2, 9.42], [5.74, 0.11, 7.29], [9.53, 10.03, 2.92], [0.23, 2.81, 0.71], [5.19, 7.56, 10.39], [9.7, 8.61, 8.75]], "W": [[1.22, 1.69, 9.51], [7.95, 4.78, 8.85], [5.36, 9.79, 8.9], [5.05, 8.82, 2.69], [3.79, 2.86, 9.65], [5.79, 2.16, 5.47], [7.92, 5.32, 1.42], [3.47, 1.09, 0.12], [10.26, 4.97, 11.4], [10.5, 9.15, 6.11], [6.58, 9.57, 0.08], [3.36, 7.7, 8.27], [0.29, 0.08, 2.54], [10.87, 4.76, 2.57], [0.69, 6.23, 9.04], [1.07, 5.89, 0.55], [3.18, 1.4, 7.31], [6.11, 2.63, 8.53], [6.05, 4.87, 10.88], [4.35, 11.58, 4.59], [8.24, 11.29, 9.58], [4.59, 2.18, 2.79], [3.28, 10.14, 6.99], [2.28, 8.3, 10.73], [7.79, 8.16, 2.19], [11.48, 10.52, 10.0], [8.23, 6.95, 10.91], [11.63, 2.38, 3.77], [9.44, 6.68, 6.66], [10.38, 0.38, 0.28], [4.55, 4.46, 4.16], [0.74, 11.49, 7.5], [7.22, 1.04, 3.32], [7.87, 0.3, 0.79], [2.84, 10.99, 2.29], [5.45, 9.12, 5.83], [0.36, 9.26, 3.73], [3.11, 5.75, 10.17], [10.21, 7.26, 1.83], [11.2, 7.7, 10.84], [0.01, 2.21, 6.64], [3.72, 6.35, 1.24], [0.83, 8.89, 8.32], [6.74, 7.27, 7.99], [6.13, 2.44, 0.6], [5.07, 5.34, 8.49], [6.22, 6.33, 3.45], [0.26, 9.49, 1.03], [1.98, 4.26, 2.9], [1.63, 0.18, 4.92], [9.1, 2.73, 4.67]]}}, "density": {"method": "The volume that VASP's r²SCAN gave after the learned potential's quench.", "known_error": "Against 31 measured amorphous metals it was 3% high on average, and its root-mean-square error in a change was 9%.", "g_per_cm3": 15.3}, "resistivity": {"method": "Calculated by the Kubo–Greenwood formula, in r²SCAN without spin, by our plane-wave PAW DFT code, at 500 eV on a shifted 3×3×3 mesh. The formula's delta function is broadened to a half-width of 0.1 eV at 1/e of its height. The conductivity is averaged over the axes. The structure is VASP's relaxed one, with no thermal motion, so the temperature enters only by the Fermi function. Spin–orbit coupling, localisation beyond the cell, and a real sample's impurities, voids and surfaces are left out.", "known_error": "It narrowly missed our bar on 93 measured amorphous metals with under 40% of Mn, Fe and Co. It was about 10% low on average, and the root-mean-square error of the logarithm was 26% (32% among films), against 53% for one constant. By a split made afterwards, the 71 that are based on transition metals give 21% against 28%, with 83% of clearly different pairs in the right order, where our bar is 85%. All ten that measure over 300 µΩ cm came out at 0.4 to 0.7 of that. Only one of the 93 held nitrogen, and none was a boride or phosphide of an early transition metal.", "cautions": ["Some of these results are doubtful; see the notes after them."], "at_300_k_microohm_cm": 185.0, "at_other_broadenings_microohm_cm": {"0.05 eV": 193.0, "0.2 eV": 173.0, "0.4 eV": 162.0}, "notes_on_the_results": {"cautions": ["In this cell, the program found no broadening at which the conductivity is level at 300 K.", "Among the checked alloys that were calculated at 100 to 200 µΩ cm, one constant did as well as this method (22%), so a small difference from another such alloy may not be real."]}}, "density_of_states": {"method": "Our sums over the same levels, in r²SCAN without spin, by our plane-wave PAW DFT code, each broadened by exp(−x²/s²) with s = 0.15 eV, and counting both spins.", "known_error": "It wasn't checked against measurements. A measured Sommerfeld coefficient is larger than the bare one, by the electrons' coupling to vibrations and spins.", "at_the_fermi_level_per_ev_and_atom": 0.55}, "run_times": ["r²SCAN ground state and Kubo–Greenwood sums in our DFT code (98 atoms): 230 s on 16 vCPUs (AMD EPYC)."]}